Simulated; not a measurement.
{"formula": "C8H10N4OS2", "space_group": "P2_1", "property": "Bader charges", "method": {"name": "r²SCAN+rVV10, with Bader's analysis of the density", "program": "our DFT code", "known_error": "In our tests on over 100 crystals, our DFT code's and VASP's mean charges of an element differed by 0.01 e in the median, and by about 0.3 e at most, in perchlorates, where our DFT code's match a calculation with all the electrons."}, "notes": ["Sites are numbered by element in the order of the structure's list, and are given only where an element's atoms differ by 0.05 e or more.", "A Bader charge is not an oxidation state: in a salt it's usually smaller, and in an alloy it also counts how the atoms share the space.", "Our own script averages the atoms' charges, and gives any maximum of the density on a bond between two like atoms of a non-metal or metalloid to those atoms."], "caution": "The crystal's structure or ground state is in some doubt; see the notes after the results.", "structure": {"cell": {"a": 3.837, "b": 6.358, "c": 20.817, "beta": 92.53}, "sites": [["C", "2a", 0.0474, 0, 0.3065], ["C", "2a", 0.0836, 0.8593, 0.4182], ["C", "2a", 0.085, 0.5583, 0.8564], ["C", "2a", 0.1637, 0.8364, 0.354], ["C", "2a", 0.2375, 0.3247, 0.2102], ["C", "2a", 0.317, 0.5376, 0.4393], ["C", "2a", 0.4097, 0.5188, 0.3756], ["C", "2a", 0.4377, 0.2652, 0.9334], ["H", "2a", 0.0413, 0.5014, 0.5652], ["H", "2a", 0.0382, 0.4341, 0.2252], ["H", "2a", 0.3249, 0.8494, 0.2366], ["H", "2a", 0.2428, 0.2556, 0.9698], ["H", "2a", 0.3454, 0.3801, 0.1657], ["H", "2a", 0.4418, 0.3099, 0.2478], ["H", "2a", 0.3856, 0.8963, 0.0564], ["H", "2a", 0.3759, 0.4116, 0.4732], ["H", "2a", 0.4509, 0.8818, 0.6406], ["H", "2a", 0.4189, 0.6173, 0.0684], ["O", "2a", 0.1336, 0.6497, 0.6787], ["N", "2a", 0.0899, 0.1155, 0.199], ["N", "2a", 0.1514, 0.9658, 0.2461], ["N", "2a", 0.1598, 0.7085, 0.4612], ["N", "2a", 0.3337, 0.6688, 0.3327], ["S", "2a", 0.1457, 0.7204, 0.9178], ["S", "2a", 0.2312, 0.2945, 0.8549]], "relaxed_in": "r²SCAN+rVV10", "starting_structure": "a measured one from the Crystallography Open Database"}, "values": {"mean_charges_e": {"C": 0.49, "H": 0.13, "O": -1.23, "N": -1.07, "S": 0.12}, "charges_of_unlike_sites_e": {"C1": 1.54, "C2": 0.56, "C3": 0.02, "C4": 0.56, "C5": 0.3, "C6": 0.56, "C7": 0.56, "C8": -0.15, "H1": 0.12, "H2": 0.06, "H3": 0.48, "H4": 0.08, "H5": 0.08, "H6": 0.08, "H7": 0.09, "H8": 0.1, "H9": 0.15, "H10": 0.08, "N1": -0.85, "N2": -0.89, "N3": -1.27, "N4": -1.27}, "mean_basin_volumes_Å3": {"C": 8.9, "H": 5.7, "O": 17.5, "N": 13.4, "S": 26.2}}, "ground_state": {"method": "r²SCAN+rVV10", "program": "our DFT code", "energy_above_hull_meV_per_atom": 255, "magnetic_order": "none"}, "notes_on_the_results": {"notes": ["The remaining notes are on the crystal's structure and ground state.", "Its volume ends 7% smaller and its cell's a ends 6% shorter than in the measured structure from which it began. The calculation leaves out thermal and zero-point expansion.", "In our tests on crystals of molecules, so narrow a gap in r²SCAN+rVV10 was typically 25 to 40% narrower than HSE06's, which may itself be too narrow."]}, "run_times": {"this_property": ["Our DFT code, r²SCAN+rVV10 single point with Bader charges (50 atoms, 80 k-points): 33 s on 16 vCPUs (AMD EPYC)."]}}